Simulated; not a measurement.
{"formula": "NbI3BrCl", "space_group": "P-1", "property": "orbital make-up of the electronic states", "method": {"name": "r²SCAN+rVV10, with Löwdin's projections of the states", "program": "our DFT code", "known_error": "In our tests on 61 crystals, our DFT code and VASP agreed within 0.05 eV on a centre and 1 point on a share nine times in ten, but another choice of orbitals often changes a share by 10 to 60% of itself, and typically moves a centre by 0.1 eV, or by 0.3 for an early metal's d and 0.7 for a metal's p."}, "notes": ["Our DFT code projects the states on free atoms' orbitals, made orthogonal by Löwdin's method, and our own script averages over energy, so counts and shares are approximate.", "A shell's centre is the mean energy of the middle 80% of its filled states, over all its element's atoms, and its marks are the means around their 10% and 90% points. Its count includes its share of the bonds, so a formally empty shell has one too.", "Energies are from the valence-band top, and states are counted down to −17 eV. A shell may have gaps between its marks, so its centre is a mean and needn't be a level. Weight in a distant band can pull a mark far out, and the centre too.", "The shares of the highest filled and the lowest empty state are means over any states that are degenerate with them. Those within 0.3 eV can differ, since a flatter band nearby can outweigh that state.", "The rest of the states lies in shells that aren't named, such as most elements' outer s, or in no orbital, as between the atoms. Most metals' empty p shells aren't projected on, so their neighbours' counts and shares take in part of that weight.", "These states are calculated without spin–orbit coupling, which would split Br 4p and I 5p.", "The remaining notes are on the crystal's structure and ground state.", "With spin–orbit coupling a gap in r²SCAN+rVV10 is usually too narrow, so it needn't be nearer the real one than the gap without."], "caution": "The crystal's structure or ground state is in some doubt; see the notes after the results.", "structure": {"cell": {"a": 6.358, "b": 7.136, "c": 10.417, "alpha": 105.45, "beta": 92.58, "gamma": 111.87}, "sites": [["Nb", "2i", 0.0991, 0.2067, 0.2163], ["I", "2i", 0.1225, 0.8183, 0.5745], ["I", "2i", 0.2838, 0.1701, 0.959], ["I", "2i", 0.4823, 0.5485, 0.3283], ["Br", "2i", 0.0925, 0.5905, 0.8614], ["Cl", "2i", 0.2594, -0.0271, 0.2462]], "relaxed_in": "r²SCAN+rVV10", "starting_structure": "a calculated one from the Open Quantum Materials Database"}, "values": {"filled_shells": {"Nb 4d": {"electrons_per_atom": 3.8, "centre_eV": null, "lower_mark_eV": null, "upper_mark_eV": -1.3}, "I 5p": {"electrons_per_atom": 5.1, "centre_eV": -1.66, "lower_mark_eV": -3.4, "upper_mark_eV": -0.3}, "Br 4p": {"electrons_per_atom": 5.2, "centre_eV": -2.14, "lower_mark_eV": -3.8, "upper_mark_eV": -0.4}, "Cl 3p": {"electrons_per_atom": 5.3, "centre_eV": -2.79, "lower_mark_eV": -4.2, "upper_mark_eV": -0.9}}, "shares_within_0.3_eV_of_the_valence_band_top_percent": {"I 5p": 73, "Br 4p": 19, "Cl 3p": 5, "Nb 4d": 2, "the rest": 1}, "shares_within_0.3_eV_of_the_conduction_band_bottom_percent": {"Nb 4d": 67, "I 5p": 24, "Br 4p": 3, "Cl 3p": 3, "the rest": 3}, "shares_of_the_highest_filled_state_percent": {"I 5p": 83, "Br 4p": 10, "Cl 3p": 5, "Nb 4d": 1, "the rest": 1}, "shares_of_the_lowest_empty_state_percent": {"Nb 4d": 74, "I 5p": 23, "Cl 3p": 1, "the rest": 2}}, "ground_state": {"method": "r²SCAN+rVV10", "program": "our DFT code", "energy_above_hull_meV_per_atom": 7, "magnetic_order": "none"}, "notes_on_the_results": {"notes": ["Part of Nb 4d lies far down, among the s bands, which pull its lower mark down to −8.0 eV, and can pull its centre too, which comes out at −3.02 eV, so neither is given as a value.", "The remaining notes are on the crystal's structure and ground state.", "In our tests on crystals of molecules, so narrow a gap in r²SCAN+rVV10 was typically 25 to 40% narrower than HSE06's."]}, "run_times": {"this_property": ["Our DFT code, r²SCAN+rVV10 single point with density of states (12 atoms, 60 k-points, 540-point k-mesh for the density of states): 85 s on 16 vCPUs (Intel Xeon)."]}}